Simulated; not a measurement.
{"formula": "MgSn4Te5", "space_group": "R-3m", "property": "relaxed structure and formation energy", "method": {"name": "r²SCAN+rVV10", "program": "our DFT code", "known_error": "On compounds with a large volume per atom in our tests, it missed measured formation enthalpies by 0.06 eV per atom and volumes by 1.7% on average. Its competing phases and elements may have used any of our builds. Put on one zero, their energies agreed within 0.13 meV per atom in nine of ten, but about one magnetic run in fifty ended in another state."}, "notes": ["A learned potential took the relaxation's first steps, and DFT finished it. No distortion of lower symmetry was looked for, except any that an order of spins or orbitals brings, so the crystal may be unstable against one.", "The values with spin–orbit coupling rest on a further run, with no atom moved. All the others leave it out. In our tests on six compounds, our DFT code and VASP differed by 0.01 eV per atom on average in the coupling's effect on the formation energy.", "The hull is built from a list of measured and predicted phases of these elements, in the same method. Most of those were relaxed by a learned potential and then loosely by DFT, which in a few left the potential's cell as it was.", "A label such as Sn1 counts that element's sites, in the structure's order.", "The formation energy is relative to hcp Mg, grey Sn and trigonal Te.", "Our list of phases has no other structure of this formula, so none was compared."], "caution": "Some of these results are doubtful; see the notes after them.", "structure": {"cell": {"a": 4.434, "c": 54.104}, "sites": [["Mg", "3a", 0, 0, 0], ["Sn", "6c", 0, 0, 0.2007], ["Sn", "6c", 0, 0, 0.3981], ["Te", "3b", 0, 0, 0.5], ["Te", "6c", 0, 0, 0.0985], ["Te", "6c", 0, 0, 0.3037]], "relaxed_in": "r²SCAN+rVV10", "before_relaxation": {"source": "a calculated one from the Alexandria database", "space_group": "R-3m", "cell": {"a": 4.478, "c": 54.657}, "sites": [["Mg", "3a", 0, 0, 0], ["Sn", "6c", 0, 0, 0.2008], ["Sn", "6c", 0, 0, 0.3978], ["Te", "3b", 0, 0, 0.5], ["Te", "6c", 0, 0, 0.0984], ["Te", "6c", 0, 0, 0.3039]]}}, "values": {"formation_energy_eV_per_atom": -0.407, "energy_above_hull_meV_per_atom": 26, "cohesive_energy_eV_per_atom": 3.23, "band_gap_eV": 0.0, "states_at_fermi_level_per_eV_per_atom": 0.002, "unenhanced_sommerfeld_coefficient_mJ_per_K2_per_mol_of_atoms": 0.004, "density_g_per_cm3": 6.15, "volume_Å3_per_atom": 30.71, "magnetic_order": "none", "formation_energy_with_spin_orbit_eV_per_atom": -0.394, "band_gap_with_spin_orbit_eV": 0.0, "states_at_fermi_level_with_spin_orbit_per_eV_per_atom": 0.007, "dimensions_of_bonding": 3, "is_polar": false, "nearest_neighbours_Å": {"Mg–Te": 3.02, "Sn–Te": 3.14}, "neighbours": {"Mg": "6 Te at 3.02 Å [MgTe₆ octahedron, angles 86 to 94°]", "Sn1": "6 Te (3 at 3.15 and 3 at 3.16 Å) [SnTe₆ octahedron]", "Sn2": "6 Te (3 at 3.14 and 3 at 3.19 Å) [SnTe₆ octahedron]", "Te1": "6 Sn at 3.15 Å", "Te2": "6 Sn (3 at 3.14 and 3 at 3.16 Å)", "Te3": "3 Mg at 3.02 Å and 3 Sn at 3.19 Å"}, "lowest_mixture_of_other_formulas": [{"formula": "SnTe", "space_group": "Fm-3m", "share_of_atoms": 0.8, "formation_energy_eV_per_atom": -0.283, "structure_is_from": "the Materials Project"}, {"formula": "MgTe", "space_group": "P6_3mc", "share_of_atoms": 0.2, "formation_energy_eV_per_atom": -1.029, "structure_is_from": "the Materials Project"}], "energy_above_that_mixture_meV_per_atom": 26}, "notes_on_the_results": {"notes": ["The states at the Fermi level are averaged over about 0.1 eV. The mesh of k-points doesn't resolve so few, so they and the Sommerfeld coefficient are only rough.", "Through its 6 Te, Mg shares edges with 6 Mg and 6 Sn, and corners with 6 Sn. Through its 6 Te, Sn1 shares edges with 12 Sn, and corners with 6 Sn (Sn–Te–Sn 180°). Through its 6 Te, Sn2 shares edges with 3 Mg and 9 Sn, and corners with 3 Mg and 3 Sn (Sn–Te–Sn 180°).", "The relaxed crystal is itself among the listed phases, one from Alexandria.", "No moments survive from a start with parallel spins.", "Any gap is under 0.05 eV, as the valence and conduction bands touch or nearly do. They are at most 0.03 eV apart.", "With spin–orbit coupling it has no gap, as the valence and conduction bands overlap by at least 0.05 eV.", "Its bands, in r²SCAN+rVV10, touch or overlap only slightly, and that functional can close a real gap."]}, "run_times": {"relaxation_and_ground_state": ["The learned potential PET-MAD, first guess at the structure, which DFT may not use (10 atoms): 15 s on 4 vCPUs (AMD EPYC).", "Our DFT code, r²SCAN+rVV10 single point, 4 runs (10 atoms): from 7 s (49 k-points, light settings) to 13 s (25 k-points, spin-polarised) on 4 vCPUs (AMD EPYC), summing to 41 s.", "Our DFT code, r²SCAN+rVV10 relaxation, 2 runs (10 atoms): 7 s (169 k-points, 3 steps) and 10 s (100 k-points, 4 steps) on 16 vCPUs (AMD EPYC).", "Our DFT code, r²SCAN+rVV10 single point with band energies, 2 runs (10 atoms, 100 k-points): 8 s (bands at 55 k-points) and 26 s (bands at 280 k-points) on 16 vCPUs (AMD EPYC).", "Our DFT code, r²SCAN+rVV10 single point with band energies (10 atoms, 100 k-points, bands at 21 k-points): 11 s on 4 vCPUs (AMD EPYC).", "Our DFT code, r²SCAN+rVV10 single point with density of states (10 atoms, 100 k-points, 800-point k-mesh for the density of states): 12 s on 16 vCPUs (AMD EPYC).", "Our DFT code, r²SCAN+rVV10+SOC single point with density of states (10 atoms, 100 k-points, 800-point k-mesh for the density of states): 25 s on 16 vCPUs (AMD EPYC).", "Our DFT code, r²SCAN+rVV10+SOC single point with band energies (10 atoms, 100 k-points, bands at 10 k-points): 12 s on 16 vCPUs (AMD EPYC).", "Together these used 31 vCPU-minutes."]}}